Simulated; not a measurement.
{"formula": "Na2LiMnH6", "space_group": "Fm-3m", "property": "band gap", "method": {"name": "HSE06, without phonons or spin–orbit coupling", "program": "dft", "known_error": "In our tests on 44 magnetic insulators of 3d metals, HSE06 missed the measured gap, mostly an edge of absorption, by 0.7 eV on average, and was usually too wide."}, "notes": ["Whether the gap is direct is judged in the zone of the magnetic cell, which is twice as large as the crystal's primitive cell and folds its bands.", "Excitations within a partly filled d shell can absorb light far below this gap.", "The remaining notes are on the crystal's structure and ground state.", "r²SCAN can choose the wrong magnetic order, or give one to a crystal that really has none."], "caution": "The crystal's structure or ground state is in some doubt; see the notes after the results.", "structure": {"cell": {"a": 7.186}, "sites": [["Na", "8c", 0.25, 0.25, 0.25], ["Li", "4a", 0, 0, 0], ["Mn", "4b", 0.5, 0.5, 0.5], ["H", "24e", 0.2704, 0, 0]], "relaxed_in": "r²SCAN", "starting_structure": "a calculated one from the Alexandria database"}, "values": {"band_gap_eV": 2.74, "gap_type": "indirect", "least_direct_gap_eV": 2.92}, "ground_state": {"method": "r²SCAN", "program": "dft", "energy_above_hull_meV_per_atom": 5, "band_gap_eV": 0.76, "magnetic_order": "antiferromagnetic"}, "notes_on_the_results": {"notes": ["The remaining notes are on the crystal's structure and ground state.", "In its magnetic order, a distortion strains the crystal by up to 1.2% and shifts atoms by up to 0.02 Å, which is averaged out in the structure that is given."]}, "run_times": {"this_property": ["HSE06 single point with band energies (20 atoms, 32 k-points, bands at 2 k-points, spin-polarised): 23 s on 16 vCPUs (Intel Xeon)."]}}